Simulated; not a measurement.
{"material": "A free film of monoclinic (P2₁/c) Hf0.5Zr0.5O2 with (-101) faces, 8 layers of cations thick, at its crystal's own lattice, with 2 × (H2O taken up) on each face of the cell", "series": ["A free film of monoclinic (P2₁/c) Hf0.5Zr0.5O2 with (-101) faces, 8 layers of cations thick, at its crystal's own lattice, with both faces ended alike. What changes is the ending.", "A free film of a compound in the phase monoclinic (P2₁/c) with (-101) faces, 8 layers of cations thick, at its crystal's own lattice, with 2 × (H2O taken up) on each face of the cell. What changes is the compound.", "A free film of Hf0.5Zr0.5O2 with faces that come from the fluorite cube's {110}, 8 layers of cations thick, at its crystal's own lattice, with 2 × (H2O taken up) on each face of the cell. What changes is the phase and its face.", "A free film of monoclinic (P2₁/c) Hf0.5Zr0.5O2 with (-101) faces, 8 layers of cations thick, at its crystal's own lattice, with n × (H2O taken up) on each face of the cell. What changes is the number n."], "method": "Plane-wave PAW DFT in VASP 6.6.1, with static nuclei and a 600 eV cutoff, on a neutral periodic film of Hf8Zr8O36H8 with 14 Å of vacuum and a dipole correction. It was cut from the crystal's r²SCAN+rVV10 structure (indexed on a cell of 5.107, 5.209 and 5.268 Å at 90.0°, 99.2° and 90.0°), with a face of 5.209 × 6.726 Å at 90.0°. Hf and Zr fill alternate planes, which cross the film. Energies are on a 2×1 k-mesh that is shifted off Γ. Levels are on a 2×2 one with Γ, which can miss a band's edge, and so are HSE06's energies, as differences from r²SCAN+rVV10's. One-shot HSE06 is HSE06's energy and levels on r²SCAN+rVV10's orbitals, without self-consistency. There is no vibrational energy, substrate or electrode. The learned potential PET-MAD, with an electrostatic term of ours, relaxed 740 arrangements of a face on 2 cuts of the crystal, with the inside held, and then 64 whole films. With its steps, r²SCAN+rVV10 relaxed 4 structures, and this is the lowest that keeps the phase. The others ended +0.02, +0.09 and +0.14 eV from it. No larger cell was searched, and no other phase unless the film fell into it. Every atom was free, with no symmetry. The other functionals' values are single points on that structure and on its crystal's. By our own marks, a film keeps its phase if at most a twentieth of its middle layers' bonds break, as few are new, and as vectors they lie within 0.42 Å of the crystal's on average. A bond that moves by over 1.2 Å counts as broken.", "known_errors": ["r²SCAN+rVV10's adsorption energies of water, with no vibrations, against 10 heats measured on oxides' powders: 39% off on average (our mark is 25%), and 10 are too large in size; the changes between them are 59% off (mark 50%), and 26 of 33 go the right way. This missed our marks.", "r²SCAN+rVV10's adsorption energies of water and ammonia, with no vibrations, against 6 from thermal desorption off single faces of TiO2 and MgO: 24% off on average (our mark is 25%), and 5 are too large in size; the changes between them are 40% off (mark 50%), and 6 of 6 go the right way. This met our marks.", "r²SCAN+rVV10's surface energies with water, against 7 measured on powders: 62% off on average (our mark is 25%), and 0 are too large in size; the changes between them are 92% off (mark 50%), and 13 of 17 go the right way. This missed our marks.", "The crystals' ionisation energies in HSE06, one-shot or self-consistent, against 9 from photoemission on oxides and GaN: 7% off on average (our mark is 10%), and 3 are too large in size; the changes between them are 71% off (mark 50%), and 24 of 27 go the right way. This missed our marks.", "A search with twice the effort, from another seed, found a lower form, by over 0.02 J/m², in 3 of 34 films with an ending or moved ions that keep their phase. The largest gain was 0.09 J/m², or 8% of their mean surface energy.", "The records give the forms so found, but a film with no such start may have missed as much.", "With hydrogen on the faces, the levels depend on which of several nearly tied arrangements is lowest. In 33 of our first 94 watered films with several forms, those within 0.1 eV of each other differed by over 0.5 eV in the vacuum's step, and by up to 1.9 eV, or 30% of an ionisation energy.", "In PBEsol, Quantum ESPRESSO's energies for each area differ from VASP's by 1.1% on average, in 82 of our bare films.", "On average over the 306 of our bare Hf0.5Zr0.5O2 films that had both, one-shot HSE06 differs from self-consistent HSE06 by 0.2% in the energy for each area, +0.05 eV (+0.6%) in the ionisation energy and +0.13 eV (+2.4%) in the gap."], "thickness_at_the_crystal's_density_nm": 1.58, "r²SCAN+rVV10_phase": "Of the 78 bonds that its middle has as cut, it has broken 0, and it has made 0 new. As vectors they lie 0.03 Å from the crystal's. The coordination there is 6.7. So it keeps its phase.", "energies": {"about": "The film's energy over that of its crystal and the gases, for the area of its two faces, so it's their mean. The cell takes up 4 H2O, as free molecules at 0 K.", "surface_energy_J_per_m2": {"r²SCAN+rVV10": 0.229, "r²SCAN": 0.116, "PBEsol": 0.068, "LDA": -0.038, "one-shot HSE06": 0.126, "spread_as_percent_of_the_main_value": 117}, "the_compound's_usual_phase": "monoclinic (P2₁/c)", "the_film's_energy_over_that_phase's_crystal_and_the_gases_meV_per_cation": {"r²SCAN+rVV10": 62.5, "r²SCAN": 31.6, "PBEsol": 18.7, "LDA": -10.3, "one-shot HSE06": 34.4}, "coverage": "5.71 × (H2O taken up) per nm²", "energy_of_the_change_from_the_bare_film_eV": {"for": "each (H2O taken up)", "r²SCAN+rVV10": -1.637, "r²SCAN": -1.544, "PBEsol": -1.459, "LDA": -1.766, "one-shot HSE06": -1.409, "methods_agree_on_the_sign": "yes"}}, "r²SCAN+rVV10_stress": {"about": "The film's stress beyond its crystal's, as the mean of its two faces. It's positive where a face would shrink, and x is along the cell's first axis.", "surface_stress_N_per_m": {"xx": 0.49, "yy": 1.3, "xy": 0.01}}, "levels_eV": {"the_top's_vacuum_over_the_bottom's": {"r²SCAN+rVV10": 0.0, "r²SCAN": 0.0, "PBEsol": 0.0, "LDA": 0.0}, "about_the_edges": "Against the vacuum beside each face. The film's own edges are its last filled and first empty levels, wherever in the film they lie. The crystal's edges are those of the bulk, placed by the mean potential at the middle layers' cations, so they leave out surface states and confinement.", "the_film's_own_edges": {"r²SCAN+rVV10": {"top": {"ionisation_energy": 6.63, "electron_affinity": 2.25}, "bottom": {"ionisation_energy": 6.63, "electron_affinity": 2.26}, "gap": 4.37}, "one-shot HSE06": {"top": {"ionisation_energy": 7.36, "electron_affinity": 1.8}, "bottom": {"ionisation_energy": 7.36, "electron_affinity": 1.8}, "gap": 5.56}}, "the_crystal's_edges": {"r²SCAN+rVV10": {"top": {"ionisation_energy": 6.6, "electron_affinity": 2.33}, "bottom": {"ionisation_energy": 6.6, "electron_affinity": 2.33}, "gap": 4.27}, "one-shot HSE06": {"top": {"ionisation_energy": 7.33, "electron_affinity": 1.88}, "bottom": {"ionisation_energy": 7.33, "electron_affinity": 1.88}, "gap": 5.45}}, "change_in_the_crystal's_ionisation_energy_from_the_bare_film_as_the_faces'_mean": {"r²SCAN+rVV10": -0.1, "one-shot HSE06": -0.11, "methods_agree_on_the_sign": "yes"}}, "r²SCAN+rVV10_structure": {"about": "Coordinations are Hoppe's effective ones, with their weighted bond lengths. An anion's charge is Bader's, with its hydrogens'. A face's anions are those down to 1.2 Å under its outer layer of cations.", "space_group_within_0.05_A": "P2_1", "its_cut_leaves_two_like_faces": true, "the_crystal": {"coordination": 6.7, "bond_A": 2.134, "bader_charge_e": 2.66, "anions": ["4 O on 3 cations at 2.09 Å, -1.31 e", "4 O on 4 cations at 2.20 Å, -1.36 e"]}, "layers_of_cations_from_the_top": {"coordination": [6.2, 6.8, 6.7, 6.8, 6.8, 6.7, 6.8, 6.2], "bond_A": [2.119, 2.135, 2.134, 2.134, 2.134, 2.134, 2.135, 2.119], "bader_charge_e": [2.66, 2.66, 2.66, 2.66, 2.66, 2.66, 2.66, 2.66]}, "spacings_between_them_A": [1.896, 2.008, 1.98, 1.97, 1.98, 2.008, 1.896], "their_changes_from_the_crystal's_percent": [-4.2, 1.9, 0.1, -0.1, 0.1, 1.9, -4.2], "each_face's_anions_and_any_foreign_ones_inside": {"top": ["4 O on 3 cations at 2.10 Å, -1.31 e", "1 OH on 1 cation at 2.00 Å, -0.68 e", "1 OH on 2 cations at 2.24 Å, -0.69 e", "1 OH2 on 1 cation at 2.29 Å, +0.01 e"], "bottom": ["4 O on 3 cations at 2.10 Å, -1.31 e", "1 OH on 1 cation at 2.00 Å, -0.68 e", "1 OH on 2 cations at 2.24 Å, -0.69 e", "1 OH2 on 1 cation at 2.29 Å, +0.01 e"]}, "cell_A": [[5.209, 0.0, 0.0], [0.0, 6.726, 0.0], [0.0, 0.0, 33.3]], "fractional_positions": {"H": "0.4174 0.9615 0.7894; 0.6059 0.5597 0.7659; 0.9975 0.4734 0.7430; 0.0149 0.2473 0.7395; 0.5146 0.7543 0.2605; 0.4970 0.5281 0.2571; 0.1053 0.4420 0.2341; 0.9172 0.0401 0.2106", "O": "0.4836 0.8528 0.7740; 0.1249 0.3650 0.7429; 0.6583 0.5436 0.7382; 0.7358 0.1283 0.7118; 0.2657 0.0601 0.7001; 0.3159 0.6377 0.6845; 0.8281 0.7995 0.6757; 0.7494 0.3906 0.6534; 0.2352 0.3230 0.6439; 0.1574 0.8966 0.6212; 0.6551 0.0663 0.6170; 0.7405 0.6447 0.5933; 0.2577 0.5755 0.5853; 0.3344 0.1625 0.5613; 0.8353 0.3207 0.5573; 0.7572 0.9076 0.5335; 0.2404 0.8377 0.5256; 0.1536 0.4183 0.5015; 0.6537 0.5834 0.4985; 0.7403 0.1640 0.4744; 0.2572 0.0940 0.4665; 0.3352 0.6810 0.4427; 0.8345 0.8391 0.4388; 0.7575 0.4261 0.4148; 0.2404 0.3570 0.4067; 0.1546 0.9352 0.3830; 0.6572 0.1051 0.3789; 0.7348 0.6786 0.3561; 0.2492 0.6110 0.3466; 0.3275 0.2022 0.3244; 0.8155 0.3640 0.3156; 0.7652 0.9414 0.3000; 0.2354 0.8735 0.2883; 0.1578 0.4580 0.2618; 0.6245 0.6365 0.2572; 0.9831 0.1488 0.2261", "Hf": "0.5313 0.8484 0.7144; 0.0385 0.6120 0.6405; 0.5395 0.3525 0.5969; 0.0389 0.1295 0.5214; 0.5389 0.8723 0.4786; 0.0394 0.6491 0.4032; 0.5382 0.3896 0.3595; 0.0309 0.1533 0.2856", "Zr": "0.4566 0.3392 0.6982; 0.9564 0.0908 0.6582; 0.4568 0.8711 0.5812; 0.9569 0.6126 0.5378; 0.4569 0.3890 0.4623; 0.9566 0.1305 0.4188; 0.4560 0.9108 0.3418; 0.9562 0.6625 0.3019"}}, "run_times": ["a crystal's r²SCAN+rVV10 relaxation in VASP, with steps from PET-MAD (12 atoms): 255 s on 16 vCPUs (AMD EPYC).", "a search of the faces with the learned potential PET-MAD, 6 runs (48 to 60 atoms): 167 to 491 s each on 16 vCPUs (AMD EPYC, Intel Xeon).", "a film's r²SCAN+rVV10 relaxation in VASP, with steps from PET-MAD, 10 runs (48 to 60 atoms): 436 to 1,293 s each on 16 vCPUs (AMD EPYC, Intel Xeon).", "relaxations with the learned potential PET-MAD, 2 runs (48 to 60 atoms): 31 to 52 s each on 8 vCPUs (AMD EPYC).", "a film's single points in VASP, in r²SCAN+rVV10, r²SCAN, PBEsol and the LDA, with Bader's charges by critic2, 2 runs (48 to 60 atoms): 437 to 908 s each on 16 vCPUs (AMD EPYC, Intel Xeon).", "a film's one-shot HSE06 single point in VASP, after one in r²SCAN+rVV10, 2 runs (48 to 60 atoms): 672 to 1,110 s each on 16 vCPUs (AMD EPYC).", "a crystal's single points in VASP, in r²SCAN+rVV10, r²SCAN, PBEsol and the LDA, with Bader's charges by critic2 (12 atoms): 119 s on 8 vCPUs (Intel Xeon).", "a crystal's one-shot HSE06 single point in VASP, after one in r²SCAN+rVV10, 2 runs (12 atoms): 100 to 210 s each on 8 vCPUs (AMD EPYC, Intel Xeon).", "a crystal's single points in VASP, in r²SCAN+rVV10, r²SCAN, PBEsol and the LDA, with Bader's charges by critic2 (12 atoms): 322 s on 16 vCPUs (AMD EPYC).", "a film's HSE06 single point in VASP, after one in r²SCAN+rVV10 (48 atoms): 4,838 s on 32 vCPUs (Intel Xeon).", "a crystal's HSE06 single point in VASP, after one in r²SCAN+rVV10 (12 atoms): 904 s on 16 vCPUs (AMD EPYC).", "a molecule's r²SCAN+rVV10 relaxation in VASP, and its single points in the other functionals (3 atoms): 457 s on 16 vCPUs (AMD EPYC)."]}